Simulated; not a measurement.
{"formula": "La2Sn5", "space_group": "Cmmm", "property": "Mössbauer parameters", "of": {"nucleus": "119Sn"}, "method": {"name": "r²SCAN", "program": "dft", "known_error": "In our tests its isomer shifts missed 27 measured ones by 0.12 mm/s on average, and its splittings were typically a quarter off, and too large for tin(II)."}, "notes": ["The parameters are for atoms at rest. Velocities are for the γ ray of 23.87 keV. The splitting has the sign of eQVzz, for the excited level's tabulated quadrupole moment Q of −132 mb (Stone, IAEA, INDC(NDS)-0833, 2021). A site's number counts its element's sites in the structure's order.", "The isomer shift is against CaSnO₃ or SnO₂, from the density at the nucleus by a straight line that is fitted to the measured shifts of 27 sites. How well it ranks similar crystals hasn't been tested.", "Spin–orbit coupling is left out, which can move the gradients at and beside Sn. In our tests it moved some heavy elements' by next to nothing, and Bi's in Bi₂Se₃ by over half."], "caution": "The crystal's structure or ground state is in some doubt; see the notes after the results.", "structure": {"cell": {"a": 4.639, "b": 36.476, "c": 4.716}, "sites": [["La", "4i", 0, 0.2985, 0], ["La", "4i", 0, 0.4326, 0], ["Sn", "2a", 0, 0, 0], ["Sn", "2c", 0.5, 0, 0.5], ["Sn", "4i", 0, 0.1357, 0], ["Sn", "4j", 0, 0.0727, 0.5], ["Sn", "4j", 0, 0.2234, 0.5], ["Sn", "4j", 0, 0.3638, 0.5]], "relaxed_in": "r²SCAN", "starting_structure": "a measured one from the Crystallography Open Database"}, "values": {"sites": {"Sn1": {"isomer_shift_mm_per_s": 2.41, "quadrupole_splitting_mm_per_s": -1.49, "Vzz_1e21_V_per_m2": 17.4, "asymmetry": 0.47, "Vzz_axis": "along c"}, "Sn2": {"isomer_shift_mm_per_s": 2.4, "quadrupole_splitting_mm_per_s": -1.37, "Vzz_1e21_V_per_m2": 16.2, "asymmetry": 0.4, "Vzz_axis": "along a"}, "Sn3": {"isomer_shift_mm_per_s": 2.41, "quadrupole_splitting_mm_per_s": -1.63, "Vzz_1e21_V_per_m2": 19.0, "asymmetry": 0.43, "Vzz_axis": "along c"}, "Sn4": {"isomer_shift_mm_per_s": 2.53, "quadrupole_splitting_mm_per_s": -1.41, "Vzz_1e21_V_per_m2": 17.0, "asymmetry": 0.02, "Vzz_axis": "along b"}, "Sn5": {"isomer_shift_mm_per_s": 2.21, "quadrupole_splitting_mm_per_s": 1.64, "Vzz_1e21_V_per_m2": -18.6, "asymmetry": 0.64, "Vzz_axis": "along c"}, "Sn6": {"isomer_shift_mm_per_s": 2.4, "quadrupole_splitting_mm_per_s": -1.5, "Vzz_1e21_V_per_m2": 17.4, "asymmetry": 0.5, "Vzz_axis": "along a"}}, "mean_isomer_shift_mm_per_s": 2.39}, "ground_state": {"method": "r²SCAN", "program": "dft", "energy_above_hull_meV_per_atom": 0, "magnetic_order": "none"}, "notes_on_the_results": {"notes": ["By Löwdin's projections, Sn3's valence shell holds 1.50 s and 2.52 p electrons, of which the p orbital along the axis of Vzz holds 0.71 electrons, and the two across it 0.91 each on average; Sn5's valence shell holds 1.46 s and 2.73 p electrons, of which the p orbital along the axis of Vzz holds 1.08 electrons, and the two across it 0.83 each on average; Sn6's valence shell holds 1.50 s and 2.53 p electrons, of which the p orbital along the axis of Vzz holds 0.72 electrons, and the two across it 0.91 each on average. These counts move charge from anions to cations, so they compare only between sites with like neighbours, and to about 0.03 electron. In our tests such counts followed large changes of a gradient, but not always those of about 10%. In a few test crystals an s electron was worth about +3.6 mm/s of shift, and a p electron −0.4.", "The remaining notes are on the crystal's structure and ground state.", "Learned potentials relaxed some other structures of this formula and put them higher, and DFT didn't calculate them, so one may still be lower."]}, "run_times": {"this_property": ["r²SCAN single point with electric field gradients, 2 runs (14 atoms): 19 s (432 k-points) and 26 s (630 k-points) on 16 vCPUs (AMD EPYC).", "r²SCAN single point (14 atoms, 432 k-points): 29 s on 16 vCPUs (AMD EPYC).", "Together these used 20 vCPU-minutes."]}}